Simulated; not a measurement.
{"formula": "CaFe2Si2", "space_group": "I4/mmm", "property": "surface energy and work function", "of": {"face": "(0 0 1)", "termination": "half a plane of Ca, with Si at 1.25 Å beneath it as cut"}, "method": {"name": "r²SCAN on a slab", "program": "dft", "known_error": "In our r²SCAN tests on four faces of Fe and Ni, work functions were 0.25 to 1.0 eV too low, and Fe's mean surface energy matched measurement; other magnets' are untested."}, "notes": ["The slab was started in the crystal's magnetic order, and no other was tried at the face.", "The surface stress is rough: in our test on one face of a metal, it went from 0.8 to 1.9 N/m with the mesh and the thickness.", "The moments are sizes, for each element's outermost atoms, however deep those lie. Each is within a sphere whose radius is about 0.4 of its atom's shortest bond, so a change in that bond at the face changes the value by that alone.", "The cut leaves half of one plane on each side, and a face that ends in a whole plane can have very different values.", "The cut breaks 26.4 Ca–Fe (3.17 to 3.35 Å), 26.4 Ca–Si (3.01 to 3.04 Å) and 6.6 Si–Si (2.51 Å) bonds per nm², for the two new faces together.", "The slab is bare and stoichiometric. A learned potential (PET-OMat) chose its cut and starting positions, from which r²SCAN relaxed it. A reconstruction may have been missed, and no other thickness was tried.", "The remaining notes are on the crystal's structure and ground state.", "r²SCAN puts the magnetic metals Cr, Fe and Co too low in energy beside many of their compounds, so one that has been made can seem unstable, most of all where that element is among its competing phases.", "r²SCAN can give a metal moments that are too large, or that the real one lacks, and can choose the wrong order."], "caution": "The crystal's structure or ground state is in some doubt; see the notes after the results.", "values": {"surface_energy_J_per_m2": 1.45, "work_function_eV": 2.16, "tensile_surface_stress_averaged_over_directions_N_per_m": 0.8, "outer_atoms_move_out_from_slab_middle_A": {"Ca": -0.15}, "moment_within_spheres_of_topmost_atoms_μB": {"Fe": 2.34}, "their_moment_within_spheres_in_the_crystal_μB": {"Fe": 2.35}}, "structure": {"cell": {"a": 3.896, "c": 10.415}, "sites": [["Ca", "2a", 0, 0, 0], ["Fe", "4d", 0, 0.5, 0.25], ["Si", "4e", 0, 0, 0.3796]], "relaxed_in": "r²SCAN", "starting_structure": "a calculated one from the Materials Project", "slab": {"atoms": 60, "thickness_A": 15.6, "surface_cell": {"a": 7.82, "b": 7.76, "gamma": 90.0}}}, "ground_state": {"method": "r²SCAN", "program": "dft", "energy_above_hull_meV_per_atom": 33, "magnetic_order": "antiferromagnetic"}, "notes_on_the_results": {"notes": ["Another cut of this face gives 1.49 J/m², as the mean of its two sides.", "The remaining notes are on the crystal's structure and ground state.", "In its magnetic order, a distortion strains the crystal by up to 1.4% and shifts atoms by up to 0.08 Å, which is averaged out in the structure that is given."]}, "run_times": {"this_property": ["The learned potential PET-OMat, first guess at the structure, which DFT may not use (10 atoms): 14 s on 4 vCPUs (AMD EPYC).", "The learned potential PET-OMat, screening and relaxations of candidate slabs, 4 runs: from 62 s (at most 96 atoms, 1 face) to 3.1 min (at most 96 atoms, 12 faces) on 16 vCPUs, summing to 6.8 min.", "r²SCAN relaxation in a fixed cell, 5 runs (spin-polarised, cell with vacuum): from 46 s to 5.5 min (both of those: 30 atoms, 50 k-points, 6 steps) on 16 vCPUs, summing to 13 min.", "r²SCAN single point, 10 runs (spin-polarised): from 26 s (10 atoms, 1,274 k-points) to 6.3 min (30 atoms, 98 k-points, cell with vacuum) on 16 vCPUs, summing to 29 min.", "Together these used 13 vCPU-hours.", "These runs were for 5 cuts of its faces together."]}}